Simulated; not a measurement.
{"formula": "MnPdAu4", "space_group": "C2/m", "property": "relaxed structure and formation energy", "method": {"name": "r²SCAN", "program": "dft", "known_error": "On magnetic metals in our tests, it missed measured formation enthalpies by 0.08 eV per atom and volumes by 2% on average. Its competing phases and elements may have used any of our builds. Put on one zero, their energies agreed within 0.13 meV per atom in nine of ten, but about one magnetic run in fifty ended in another state."}, "notes": ["A learned potential took the relaxation's first steps, and DFT finished it. No distortion of lower symmetry was looked for, except any that an order of spins or orbitals brings, so the crystal may be unstable against one.", "The values with spin–orbit coupling rest on a further run, with no atom moved and the spins started along c. All the others leave it out.", "The hull is built from a list of measured and predicted phases of these elements, in the same method. Most of those were relaxed by a learned potential and then loosely by DFT, which in a few left the potential's cell as it was.", "In our tests the cohesive energies of 22 transition metals missed by 0.4 eV per atom on average, and a compound carries its elements' errors in proportion.", "The states at the Fermi level are averaged over about 0.1 eV.", "A label such as Au1 counts that element's sites, in the structure's order.", "The formation energy is relative to antiferromagnetic δ-Mn (lower in r²SCAN than its usual form), fcc Pd (ferromagnetic in r²SCAN, unlike the real metal; the moments lower that metal by about 10 meV per Pd atom) and fcc Au.", "Our list of phases has no other structure of this formula, so none was compared.", "r²SCAN can give a metal moments that are too large, or that the real one lacks, and can choose the wrong order."], "caution": "Some of these results are doubtful; see the notes after them.", "values": {"formation_energy_eV_per_atom": -0.172, "energy_above_hull_meV_per_atom": 64, "cohesive_energy_eV_per_atom": 3.68, "band_gap_eV": 0.0, "states_at_fermi_level_per_eV_per_atom": 0.32, "unenhanced_sommerfeld_coefficient_mJ_per_K2_per_mol_of_atoms": 0.75, "density_g_per_cm3": 15.56, "volume_Å3_per_atom": 16.89, "magnetic_order": "antiferromagnetic", "kind_of_order_is_decided_in_this_method": false, "net_moment_μB_per_formula_unit": 0.0, "formation_energy_with_spin_orbit_eV_per_atom": -0.181, "band_gap_with_spin_orbit_eV": 0.0, "states_at_fermi_level_with_spin_orbit_per_eV_per_atom": 0.33, "dimensions_of_bonding": 3, "is_polar": false, "nearest_neighbours_Å": {"Au–Au": 2.79, "Mn–Au": 2.79, "Mn–Pd": 2.8}, "neighbours": {"Mn": "8 Au (2 at 2.79, 4 at 2.83 and 2 at 2.87 Å) and 2 Pd at 2.80 Å", "Pd": "2 Mn at 2.80 Å and 8 Au (2 at 2.82, 4 at 2.84 and 2 at 2.85 Å)", "Au1": "6 Au at 2.79 to 2.91 Å, 1 Mn at 2.79 Å and 3 Pd (2 at 2.84 and 1 at 2.85 Å)", "Au2": "6 Au at 2.79 to 2.88 Å, 1 Pd at 2.82 Å and 3 Mn (2 at 2.83 and 1 at 2.87 Å)"}, "lowest_mixture_of_other_formulas": [{"formula": "MnPd2Au5", "space_group": "Pbam", "share_of_atoms": 0.513, "formation_energy_eV_per_atom": -0.232, "structure_is_from": "OQMD"}, {"formula": "MnAu4", "space_group": "I4/m", "share_of_atoms": 0.385, "formation_energy_eV_per_atom": -0.199, "structure_is_from": "the Materials Project"}, {"formula": "Mn2Pd3Au3", "space_group": "Cmmm", "share_of_atoms": 0.103, "formation_energy_eV_per_atom": -0.396, "structure_is_from": "our own calculations"}], "energy_above_that_mixture_meV_per_atom": 64}, "structure": {"cell": {"a": 8.62, "b": 4.869, "c": 5.594, "beta": 120.32}, "sites": [["Mn", "2a", 0, 0, 0], ["Pd", "2c", 0, 0, 0.5], ["Au", "4i", 0.3296, 0, 0.4957], ["Au", "4i", 0.3325, 0, 0.9993]], "relaxed_in": "r²SCAN", "before_relaxation": {"source": "a calculated one from the Alexandria database", "space_group": "C2/m", "cell": {"a": 8.789, "b": 4.871, "c": 5.636, "beta": 120.86}, "sites": [["Mn", "2a", 0, 0, 0], ["Pd", "2c", 0, 0, 0.5], ["Au", "4i", 0.3292, 0, 0.4933], ["Au", "4i", 0.3332, 0, 0.998]]}}, "notes_on_the_results": {"notes": ["In a separate calculation of its elastic constants at 0 K, a strain lowered the structure's energy, so it came out mechanically unstable. These values are for it undistorted.", "The magnetic order is undecided, since the lowest states are too close to rank with confidence."]}, "run_times": {"relaxation_and_ground_state": ["The learned potential PET-OMat, first guess at the structure, which DFT may not use (6 atoms): 9 s on 4 vCPUs (AMD EPYC).", "r²SCAN single point, 3 runs (6 atoms, spin-polarised): from 11 s (100 k-points) to 20 s (384 k-points, light settings) on 4 vCPUs (AMD EPYC), summing to 49 s.", "r²SCAN single point, 9 runs (spin-polarised): from 13 s (12 atoms, 192 k-points, light settings) to 52 s (24 atoms, 96 k-points, light settings) on 16 vCPUs (AMD EPYC), summing to 3.4 min.", "r²SCAN relaxation, 5 runs (spin-polarised): from 10 s (6 atoms, 384 k-points, 5 steps) to 33 s (12 atoms, 500 k-points, 4 steps) on 16 vCPUs (AMD EPYC), summing to 2.0 min.", "r²SCAN single point with band energies (12 atoms, 500 k-points, bands at 314 k-points, spin-polarised): 56 s on 16 vCPUs (AMD EPYC).", "r²SCAN single point with density of states (12 atoms, 98 k-points, 784-point k-mesh for the density of states, spin-polarised): 27 s on 16 vCPUs (AMD EPYC).", "r²SCAN+SOC single point with density of states (12 atoms, 98 k-points, 784-point k-mesh for the density of states): 87 s on 16 vCPUs (AMD EPYC).", "Together these used 2.3 vCPU-hours."]}}